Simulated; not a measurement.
{"material": "amorphous SiO₂/largely crystalline HfO₂ with an oxide layer of 75% Yb and 25% Ti", "family": "dipole layers between amorphous silica and largely crystalline hafnia", "design": {"dopant": "Ti", "codopant": "Yb", "share": 75}, "added_cations_1e14_per_cm2": {"Ti": 1.81, "Yb": 5.44}, "method": "Learned potentials made this structure. NEP89 quenched the two films, and PET-MAD relaxed them, and then, with every mass set to 25 u, melted the middle of the stack at 5000 K, held it at 3200 K for 4.5 ps, cooled it to 1400 K in 9 ps and then to 100 K, and relaxed it. r²SCAN in VASP at 420 eV (PAW, Γ point, dipole correction) then relaxed it for up to 12 steps, towards 0.12 eV/Å. Atoms tagged 0 stayed where the potentials put them, and those tagged 2 moved as one body. A threshold shift is the vacuum step of a blank, which is the same stack with a layer of HfO₂, less this stack's. The learned potential is poor for open 4f shells, so it melted Lu in place of Yb, and only the DFT relaxation tells the two apart. There Yb is trivalent, with its 4f electrons held in the core, so their levels are left out of the gap. Our DFT code has no PAW file of Eu, Gd or Yb with 4f in the core, so VASP calculated these cells. The undoped ones are our DFT code's.", "check_against_measurements": "This method missed its check: for six elements, differences between mean shifts were 0.32 V off, where 0.25 was allowed and predicting no change gives 0.44. That supports a large change's direction, and not its size. The other quantities are unchecked. Measured with Ti alone, in other stacks: about +0.25 V for 1 nm of its oxide (Maeng et al., Applied Physics Letters 96, 082905, 2010). No measured shift was compared for Yb.", "limits": "There is no silicon channel, gate metal or fixed charge, and the layer was put at the interface by hand. The potentials have no explicit long-range electrostatics. PET-MAD's energies favour large dipoles more than r²SCAN's do, so it probably exaggerates differences between layers. The slab's free faces can set its gap. The melt's height is fixed by an assumed volume for each oxide, which the added thickness mostly repeats.", "note": "This is one small glass. Its step scatters from glass to glass by 0.6 to 1.2 V, depending on the layer, so only the mean of many is a prediction. A state's shares are of its weight inside VASP's PAW spheres, and another division would give other shares.", "zero_of_the_shifts": "The blank only adds HfO₂ to HfO₂, which should shift nothing, yet its vacuum step lies 0.26 ± 0.05 V from that of the stack with no layer, for an unknown cause. So the zero of these shifts is unsure by about that much, and those from the blank were mostly more negative than the measured ones. This layer's mean shift is negative from the blank and positive from the stack with no layer, so the calculation doesn't show which way it moves a threshold.", "threshold_shift_of_all_cells_V": {"mean": -0.137, "standard_error": 0.068, "cells": 126, "mean_from_the_stack_with_no_layer": 0.123}, "r2SCAN": {"vacuum_step_hafnia_less_silica_eV": -0.922, "slab_gap_eV": 3.287, "highest_filled_state_shares": {"O": 0.91, "Si": 0.0, "Hf": 0.03, "Yb": 0.05, "Ti": 0.0}, "lowest_empty_state_shares": {"O": 0.11, "Si": 0.01, "Hf": 0.0, "Yb": 0.0, "Ti": 0.87}, "threshold_shift_V": -0.603, "largest_force_left_eV_per_angstrom": 0.171, "dopants": {"Ti": {"effective_coordination_number": 4.55, "oxygen_bond_angstrom": 1.904, "share_of_its_oxygens_on_Si": 0.6, "share_of_its_oxygens_on_Hf": 0.6}, "Yb": {"effective_coordination_number": 5.29, "oxygen_bond_angstrom": 2.221, "share_of_its_oxygens_on_Si": 0.31, "share_of_its_oxygens_on_Hf": 0.81}}, "Si_O_Si_bridges": 38, "oxygens_on_one_Si": 20, "O_O_bonds": 0}, "structure_from_the_learned_potentials": {"cell_angstrom": [10.5, 10.5, 29.0], "elements": "O Si Si O O O Si O O O O Si O Si Si O Si Si O O O Si Si O O O O O O O O O Si O O O Si Si O O O Si O O O O Si O Si O Si O O O O Si O O Si Si O O Si Si O O Si O Si O O O Hf O O Hf O O Hf O O O Hf Hf Hf O O Hf O O Hf O O Hf O O O Hf O O O O O O Hf Hf O O O O O O O O O O O Hf Hf O O O O O O Hf Hf O O Hf O O Hf Hf Hf O O O O Hf O Hf Hf Hf O Yb Ti O Ti O O O O Yb Yb Yb O O O O Yb O Yb O O", "tags": "110111100111101011111011101101111001010000000011000001100111110010010000122122112221122122111222111111122111211212221221112122122211222221111221111111111111111111111", "positions_angstrom": [[1.379, 2.417, 9.546], [1.631, 8.012, 9.322], [0.545, 3.571, 8.788], [1.117, 9.175, 12.865], [10.463, 4.5, 9.998], [6.978, 2.395, 12.123], [8.605, 2.719, 15.824], [4.433, 6.752, 5.202], [5.133, 9.379, 5.697], [7.48, 0.42, 9.545], [4.91, 5.673, 9.47], [9.43, 7.505, 10.58], [3.712, 9.484, 12.413], [8.955, 9.348, 6.838], [3.936, 3.581, 17.28], [5.259, 4.156, 5.257], [1.977, 5.666, 13.457], [1.34, 8.6, 14.387], [6.977, 9.275, 15.131], [5.49, 9.209, 10.094], [8.997, 9.057, 10.522], [8.358, 6.497, 8.092], [2.221, 9.802, 11.885], [6.016, 6.69, 18.042], [0.371, 2.797, 12.085], [4.256, 7.725, 7.639], [8.423, 6.598, 9.695], [0.696, 4.709, 13.846], [6.817, 6.023, 8.015], [10.189, 2.933, 16.219], [9.716, 6.776, 11.953], [2.019, 0.409, 17.854], [5.891, 0.118, 9.433], [9.848, 2.943, 7.814], [9.446, 10.3, 8.052], [4.503, 3.126, 11.893], [4.066, 5.213, 5.636], [0.754, 1.755, 10.903], [5.896, 3.523, 7.668], [5.955, 1.586, 5.742], [10.474, 4.151, 5.525], [6.244, 3.152, 6.122], [1.408, 8.662, 7.875], [2.59, 8.597, 5.634], [10.284, 9.016, 5.912], [8.441, 7.936, 7.412], [5.796, 2.7, 11.018], [9.957, 0.928, 10.414], [6.064, 0.06, 6.356], [7.864, 3.404, 5.935], [1.165, 8.214, 6.342], [2.559, 4.74, 5.188], [1.379, 4.453, 7.691], [5.278, 1.41, 10.195], [1.906, 0.823, 11.547], [1.242, 4.994, 6.139], [0.971, 6.608, 6.171], [2.706, 6.785, 9.418], [7.597, 3.592, 13.054], [8.989, 10.418, 9.626], [2.278, 8.985, 10.441], [6.49, 3.856, 10.053], [9.262, 3.897, 6.6], [3.867, 6.323, 8.428], [0.243, 7.383, 9.656], [5.434, 0.229, 7.856], [4.122, 8.143, 6.041], [1.689, 5.779, 11.872], [6.134, 4.733, 8.729], [9.126, 5.378, 7.242], [7.634, 10.082, 6.199], [3.843, 5.244, 7.234], [0.516, 2.554, 14.153], [5.574, 7.714, 21.996], [5.573, 10.437, 21.802], [8.868, 7.653, 19.271], [9.074, 7.713, 21.994], [7.326, 5.228, 23.757], [6.363, 8.605, 16.818], [2.022, 6.772, 17.947], [9.076, 10.437, 21.802], [0.323, 2.787, 23.807], [9.074, 3.935, 23.384], [4.315, 3.05, 13.851], [2.371, 10.308, 19.697], [3.823, 5.228, 23.757], [9.072, 2.463, 21.994], [5.263, 6.026, 14.552], [3.823, 8.036, 23.809], [7.324, 2.786, 23.812], [0.57, 2.134, 18.021], [0.496, 1.131, 20.046], [0.779, 3.905, 19.073], [9.075, 9.184, 23.386], [0.325, 8.036, 23.808], [0.325, 10.478, 23.759], [4.498, 4.261, 15.886], [1.983, 5.586, 19.425], [10.325, 0.826, 14.611], [6.703, 4.101, 18.855], [7.501, 9.08, 19.954], [3.903, 9.082, 19.099], [5.287, 7.367, 13.066], [0.323, 5.228, 23.757], [2.075, 3.934, 23.383], [6.933, 2.097, 18.056], [4.629, 9.804, 16.503], [10.257, 9.034, 19.611], [7.324, 10.477, 23.759], [0.099, 8.54, 15.346], [8.991, 2.464, 18.784], [9.076, 5.188, 21.799], [3.772, 6.41, 20.229], [2.075, 10.436, 21.802], [5.575, 5.188, 21.801], [5.575, 2.463, 21.996], [6.476, 10.495, 17.998], [5.575, 3.934, 23.384], [7.324, 6.599, 22.283], [2.463, 2.853, 17.12], [2.565, 9.466, 15.117], [7.122, 1.22, 20.072], [2.075, 2.462, 21.994], [7.416, 6.356, 20.238], [3.824, 2.787, 23.81], [3.824, 1.348, 22.285], [5.523, 5.557, 19.647], [7.325, 8.036, 23.811], [2.073, 5.188, 21.8], [2.074, 9.184, 23.384], [3.892, 0.95, 20.167], [0.131, 6.328, 20.119], [0.323, 6.598, 22.283], [5.575, 9.184, 23.386], [0.323, 1.348, 22.284], [2.074, 7.714, 21.992], [3.824, 10.478, 23.76], [6.25, 4.245, 13.771], [8.295, 8.454, 17.486], [9.146, 0.202, 19.557], [7.0, 6.307, 15.647], [7.323, 1.348, 22.285], [3.824, 6.599, 22.283], [5.702, 10.054, 19.77], [7.876, 1.371, 16.309], [9.17, 9.958, 15.867], [7.309, 5.489, 17.214], [7.585, 3.73, 16.575], [10.391, 4.996, 11.801], [3.494, 5.084, 13.717], [9.886, 0.41, 17.694], [4.66, 7.49, 15.784], [8.864, 5.846, 18.058], [3.072, 8.288, 16.99], [3.33, 0.979, 16.14], [4.453, 7.86, 11.191], [3.89, 4.54, 18.592], [2.465, 2.375, 14.415], [2.014, 7.098, 14.24], [8.6, 2.95, 14.214], [4.911, 9.486, 14.295], [4.942, 2.273, 17.464], [9.226, 4.456, 19.695], [8.626, 4.508, 12.266], [4.786, 1.201, 14.439]]}, "structure_after_r2SCAN": {"cell_angstrom": [10.5, 10.5, 29.0], "elements": "O Si Si O O O Si O O O O Si O Si Si O Si Si O O O Si Si O O O O O O O O O Si O O O Si Si O O O Si O O O O Si O Si O Si O O O O Si O O Si Si O O Si Si O O Si O Si O O O Hf O O Hf O O Hf O O O Hf Hf Hf O O Hf O O Hf O O Hf O O O Hf O O O O O O Hf Hf O O O O O O O O O O O Hf Hf O O O O O O Hf Hf O O Hf O O Hf Hf Hf O O O O Hf O Hf Hf Hf O Yb Ti O Ti O O O O Yb Yb Yb O O O O Yb O Yb O O", "tags": "110111100111101011111011101101111001010000000011000001100111110010010000122122112221122122111222111111122111211212221221112122122211222221111221111111111111111111111", "positions_angstrom": [[1.381, 2.405, 9.515], [1.666, 8.018, 9.316], [0.545, 3.571, 8.788], [1.213, 9.152, 12.756], [10.498, 4.538, 9.977], [7.009, 2.399, 12.086], [8.658, 2.774, 15.74], [4.433, 6.752, 5.202], [5.133, 9.379, 5.697], [7.506, 0.554, 9.499], [4.922, 5.707, 9.478], [9.387, 7.563, 10.622], [3.818, 9.487, 12.362], [8.955, 9.348, 6.838], [3.953, 3.606, 17.194], [5.259, 4.156, 5.257], [2.024, 5.718, 13.401], [1.37, 8.633, 14.308], [7.013, 9.316, 15.067], [5.614, 9.233, 10.075], [8.825, 9.076, 10.522], [8.358, 6.497, 8.092], [2.338, 9.789, 11.804], [6.017, 6.772, 17.929], [0.419, 2.781, 12.045], [4.256, 7.725, 7.639], [8.485, 6.591, 9.686], [0.739, 4.741, 13.757], [6.817, 6.023, 8.015], [10.236, 2.993, 16.136], [9.686, 6.814, 11.984], [2.03, 0.453, 17.756], [5.932, 0.164, 9.418], [9.848, 2.943, 7.814], [9.446, 10.3, 8.052], [4.521, 3.159, 11.882], [4.066, 5.213, 5.636], [0.8, 1.725, 10.878], [5.896, 3.523, 7.668], [5.955, 1.586, 5.742], [10.474, 4.151, 5.525], [6.244, 3.152, 6.122], [1.408, 8.662, 7.875], [2.59, 8.597, 5.634], [10.284, 9.016, 5.912], [8.441, 7.936, 7.412], [5.802, 2.708, 11.009], [10.015, 0.858, 10.426], [6.064, 0.06, 6.356], [7.864, 3.404, 5.935], [1.165, 8.214, 6.342], [2.559, 4.74, 5.188], [1.379, 4.453, 7.691], [5.268, 1.42, 10.194], [1.992, 0.804, 11.462], [1.242, 4.994, 6.139], [0.971, 6.608, 6.171], [2.614, 6.697, 9.324], [7.634, 3.617, 12.988], [8.974, 10.434, 9.621], [2.474, 8.949, 10.375], [6.49, 3.871, 10.054], [9.262, 3.897, 6.6], [3.867, 6.323, 8.428], [0.25, 7.591, 9.785], [5.434, 0.229, 7.856], [4.122, 8.143, 6.041], [1.707, 5.878, 11.824], [6.134, 4.733, 8.729], [9.126, 5.378, 7.242], [7.634, 10.082, 6.199], [3.843, 5.244, 7.234], [0.563, 2.589, 14.097], [5.567, 7.792, 21.847], [5.566, 10.516, 21.653], [8.868, 7.716, 19.179], [9.066, 7.792, 21.845], [7.318, 5.306, 23.608], [6.399, 8.659, 16.756], [2.035, 6.8, 17.837], [9.069, 10.515, 21.654], [0.316, 2.865, 23.658], [9.066, 4.013, 23.235], [4.349, 3.073, 13.834], [2.393, 10.351, 19.582], [3.816, 5.306, 23.608], [9.065, 2.541, 21.845], [5.322, 6.061, 14.458], [3.816, 8.114, 23.66], [7.316, 2.864, 23.663], [0.596, 2.182, 17.936], [0.486, 1.198, 19.924], [0.782, 3.959, 18.978], [9.068, 9.262, 23.237], [0.317, 8.114, 23.66], [0.317, 10.557, 23.61], [4.528, 4.274, 15.795], [1.988, 5.626, 19.318], [10.382, 0.87, 14.544], [6.707, 4.18, 18.72], [7.479, 9.13, 19.848], [3.92, 9.142, 19.002], [5.387, 7.394, 13.001], [0.316, 5.307, 23.608], [2.067, 4.012, 23.234], [6.956, 2.16, 17.932], [4.666, 9.835, 16.434], [10.236, 9.104, 19.503], [7.316, 10.555, 23.61], [0.079, 8.592, 15.203], [8.991, 2.529, 18.664], [9.068, 5.266, 21.65], [3.771, 6.47, 20.095], [2.067, 10.515, 21.653], [5.567, 5.266, 21.652], [5.567, 2.541, 21.848], [6.552, 10.552, 17.89], [5.567, 4.013, 23.235], [7.316, 6.677, 22.134], [2.481, 2.89, 17.037], [2.583, 9.505, 15.044], [7.115, 1.294, 19.946], [2.067, 2.54, 21.845], [7.412, 6.417, 20.106], [3.817, 2.865, 23.661], [3.816, 1.426, 22.136], [5.52, 5.622, 19.518], [7.317, 8.114, 23.662], [2.066, 5.266, 21.652], [2.067, 9.262, 23.236], [3.885, 1.019, 20.037], [0.147, 6.397, 19.995], [0.316, 6.676, 22.134], [5.568, 9.262, 23.237], [0.315, 1.426, 22.135], [2.066, 7.792, 21.844], [3.816, 10.556, 23.611], [6.297, 4.287, 13.697], [8.316, 8.536, 17.405], [9.139, 0.258, 19.422], [7.027, 6.351, 15.552], [7.316, 1.426, 22.136], [3.816, 6.677, 22.134], [5.715, 10.135, 19.644], [7.91, 1.429, 16.196], [9.172, 10.013, 15.783], [7.333, 5.537, 17.123], [7.631, 3.781, 16.483], [10.418, 5.05, 11.778], [3.537, 5.137, 13.646], [9.913, 0.477, 17.585], [4.7, 7.526, 15.666], [8.884, 5.917, 17.96], [3.117, 8.305, 16.899], [3.339, 0.997, 16.065], [4.578, 7.864, 11.135], [3.905, 4.585, 18.493], [2.504, 2.412, 14.358], [2.04, 7.124, 14.231], [8.657, 3.002, 14.135], [4.979, 9.511, 14.242], [4.964, 2.308, 17.385], [9.243, 4.515, 19.59], [8.651, 4.519, 12.171], [4.815, 1.23, 14.377]]}, "run_times": ["melt and quench of 2 cells with the learned potential PET-MAD, 64 runs (165 atoms): 2,220 to 6,643 s each on 4 vCPUs (AMD EPYC, Intel Xeon).", "r²SCAN relaxation in VASP, 127 runs (165 atoms): 1,233 to 15,288 s each on 16 vCPUs (AMD EPYC, Intel Xeon).", "HSE06 single point in VASP, 4 runs (165 atoms): 1,239 to 1,842 s each on 16 vCPUs (AMD EPYC, Intel Xeon)."]}